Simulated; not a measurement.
{"formula": "Cs3PbU3Se8", "space_group": "R-3m", "property": "relaxed structure and formation energy", "method": {"name": "r²SCAN+rVV10", "program": "dft", "known_error": "On compounds of Pa to Cm in our tests, with or without rVV10, it missed over 50 measured formation enthalpies by 0.07 to 0.08 eV per atom and 147 volumes by 2.2% on average. Its competing phases and elements may have used any of our builds. Put on one zero, their energies agreed within 0.13 meV per atom in nine of ten, but about one magnetic run in fifty ended in another state."}, "notes": ["A learned potential took the relaxation's first steps, and DFT finished it. No distortion of lower symmetry was looked for, except any that an order of spins or orbitals brings, so the crystal may be unstable against one.", "The values with spin–orbit coupling rest on a further run, with no atom moved and the spins started along c. All the others leave it out. With Pa to Cm we haven't tested the coupling's effect on the formation energy against measurement, and it can differ much between functionals and between programs.", "The hull is built from a list of measured and predicted phases of these elements, in the same method. Most of those were relaxed by a learned potential and then loosely by DFT, which in a few left the potential's cell as it was.", "In our tests the cohesive energies of Th to Cm missed by up to 1 eV per atom.", "Without spin–orbit coupling, which lowers free atoms of Tl, Pb, Bi and Po, the cohesive energy is too high.", "The states at the Fermi level are averaged over about 0.1 eV.", "A label such as Se1 counts that element's sites, in the structure's order.", "The formation energy is relative to bcc Cs, fcc Pb, α-U and trigonal Se.", "Our list of phases has no other structure of this formula, so none was compared.", "A partly filled 5f shell has several states in r²SCAN, and a calculation can end in one that is up to 0.1 eV per atom above the lowest, with another gap and another ranking of the magnetic orders.", "The moments on uranium are the spins alone, without the orbital moment, which opposes the spin and is usually as large or larger. The real moments on uranium, and their order, may be quite different, or they may vanish.", "Uranium has no stable isotope, so this crystal is radioactive.", "r²SCAN puts the filled 5f levels of uranium too high and the empty ones too low, which can close a gap, and then makes its magnetic order unreliable.", "r²SCAN+rVV10 can give a metal moments that are too large, or that the real one lacks, and can choose the wrong order."], "caution": "Some of these results are doubtful; see the notes after them.", "values": {"formation_energy_eV_per_atom": -1.49, "energy_above_hull_meV_per_atom": 0, "cohesive_energy_eV_per_atom": 4.49, "band_gap_eV": 0.0, "states_at_fermi_level_per_eV_per_atom": 0.29, "unenhanced_sommerfeld_coefficient_mJ_per_K2_per_mol_of_atoms": 0.69, "density_g_per_cm3": 6.15, "volume_Å3_per_atom": 35.12, "magnetic_order": "ferromagnetic", "kind_of_order_is_decided_in_this_method": false, "net_moment_μB_per_formula_unit": 7.0, "formation_energy_with_spin_orbit_eV_per_atom": -1.47, "band_gap_with_spin_orbit_eV": 0.0, "states_at_fermi_level_with_spin_orbit_per_eV_per_atom": 0.31, "dimensions_of_bonding": 3, "is_polar": false, "nearest_neighbours_Å": {"U–Se": 2.86, "Pb–Se": 3.06, "Cs–Se": 3.59}, "neighbours": {"Cs": "6 Se (2 at 3.59 and 4 at 3.63 Å)", "Pb": "6 Se at 3.06 Å [PbSe₆ octahedron, angles 84 to 96°]", "U": "6 Se (4 at 2.86 and 2 at 2.92 Å) [USe₆ octahedron, angles 84 to 96°]", "Se1": "3 U at 2.92 Å and 3 Cs at 3.59 Å", "Se2": "2 U at 2.86 Å, 1 Pb at 3.06 Å and 2 Cs at 3.63 Å"}, "lowest_mixture_of_other_formulas": [{"formula": "Cs2U2Se5", "space_group": "Cmce", "share_of_atoms": 0.6, "formation_energy_eV_per_atom": -1.59, "structure_is_from": "Alexandria"}, {"formula": "CsUSe2", "space_group": "P6_3/mmc", "share_of_atoms": 0.267, "formation_energy_eV_per_atom": -1.624, "structure_is_from": "Alexandria"}, {"formula": "PbSe", "space_group": "Fm-3m", "share_of_atoms": 0.133, "formation_energy_eV_per_atom": -0.669, "structure_is_from": "the Materials Project"}], "energy_above_that_mixture_meV_per_atom": -13}, "structure": {"cell": {"a": 8.557, "c": 24.919}, "sites": [["Cs", "9d", 0.5, 0, 0.5], ["Pb", "3a", 0, 0, 0], ["U", "9e", 0.5, 0, 0], ["Se", "6c", 0, 0, 0.2711], ["Se", "18h", 0.1561, 0.8439, 0.6037]], "relaxed_in": "r²SCAN+rVV10", "before_relaxation": {"source": "a calculated one from the Alexandria database", "space_group": "R-3m", "cell": {"a": 8.611, "c": 25.185}, "sites": [["Cs", "9d", 0.5, 0, 0.5], ["Pb", "3a", 0, 0, 0], ["U", "9e", 0.5, 0, 0], ["Se", "6c", 0, 0, 0.2719], ["Se", "18h", 0.1553, 0.8447, 0.6047]]}}, "notes_on_the_results": {"notes": ["Another state ties with parallel spins, which are shown by convention.", "Through its 6 Se, Pb shares edges with 6 U. Through its 6 Se, U shares edges with 2 Pb and 4 U. That count leaves out Cs.", "The relaxed crystal is itself among the listed phases, one from Alexandria.", "The magnetic order is undecided, since the lowest states are too close to rank with confidence."]}, "run_times": {"relaxation_and_ground_state": ["The learned potential PET-OMat, first guess at the structure, which DFT may not use (15 atoms): 11 s on 4 vCPUs (AMD EPYC).", "r²SCAN+rVV10 single point, 2 runs (15 atoms): 27 s (4×4×4 k-mesh, light settings) and 48 s (25 k-points, spin-polarised) on 4 vCPUs (Intel Xeon).", "r²SCAN+rVV10 single point (30 atoms, 32 k-points, spin-polarised, light settings): 1.7 min on 16 vCPUs (Intel Xeon).", "r²SCAN+rVV10 relaxation, 3 runs (spin-polarised): from 3.7 min (15 atoms, 200 k-points, 2 steps) to 8.3 min (15 atoms, 108 k-points, 6 steps) on 16 vCPUs (Intel Xeon), summing to 18 min.", "r²SCAN+rVV10 single point, 5 runs (spin-polarised, light settings): from 82 s to 12 min (both of those: 15 atoms, 4×4×4 k-mesh) on 16 vCPUs, summing to 35 min.", "r²SCAN+rVV10 single point with band energies, 2 runs (15 atoms, 200 k-points, spin-polarised): 62 s (bands at 10 k-points) and 80 s (bands at 60 k-points) on 16 vCPUs (Intel Xeon).", "r²SCAN+rVV10 single point with density of states (15 atoms, 50 k-points, 400-point k-mesh for the density of states, spin-polarised): 50 s on 16 vCPUs (Intel Xeon).", "r²SCAN+rVV10+SOC single point with density of states (15 atoms, 50 k-points, 400-point k-mesh for the density of states): 3.1 min on 16 vCPUs (Intel Xeon).", "Together these used 16 vCPU-hours."]}}